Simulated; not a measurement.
{"formula": "Sc4PbC2S", "space_group": "P-6m2", "property": "electric field gradients and quadrupole couplings", "method": {"name": "r²SCAN", "program": "dft", "known_error": "In our tests on 74 crystals, 83 quadrupole couplings of various elements lay typically 10% from the measured ones, and within 25% four times in five, though small ones can be far off."}, "notes": ["The gradients are for atoms at rest. Vzz is the tensor's principal value of largest size. A coupling is the size of eQVzz/h, for the isotope's tabulated quadrupole moment Q (Stone, IAEA, INDC(NDS)-0833, 2021). A site's number counts its element's sites in the structure's order.", "Spin–orbit coupling is left out, which can move the gradients at and beside Pb. In our tests it moved some heavy elements' by next to nothing, and Bi's in Bi₂Se₃ by over half.", "We haven't compared a gradient at Pb with measurement, so the known error doesn't cover it."], "caution": "Some of these results are doubtful; see the notes after them.", "values": {"sites": {"Sc1": {"Vzz_1e21_V_per_m2": -0.1, "asymmetry": 0.0, "Vzz_axis": "along c", "isotope": "45Sc", "quadrupole_coupling_size_MHz": 0.543, "highest_NQR_line_MHz": 0.116}, "Sc2": {"Vzz_1e21_V_per_m2": 1.74, "asymmetry": 0.0, "Vzz_axis": "along c", "isotope": "45Sc", "quadrupole_coupling_size_MHz": 9.26, "highest_NQR_line_MHz": 1.98}, "Pb": {"Vzz_1e21_V_per_m2": -84.4, "asymmetry": 0.0}, "C": {"Vzz_1e21_V_per_m2": 0.41, "asymmetry": 0.0}, "S": {"Vzz_1e21_V_per_m2": 2.19, "asymmetry": 0.0, "isotope": "33S", "quadrupole_coupling_size_MHz": 3.67, "highest_NQR_line_MHz": 1.83}}}, "structure": {"cell": {"a": 3.427, "c": 13.439}, "sites": [["Sc", "2g", 0, 0, 0.3695], ["Sc", "2h", "1/3", "2/3", 0.1896], ["Pb", "1a", 0, 0, 0], ["C", "2i", "2/3", "1/3", 0.2766], ["S", "1d", "1/3", "2/3", 0.5]], "relaxed_in": "r²SCAN", "starting_structure": "a calculated one from the Open Quantum Materials Database"}, "ground_state": {"method": "r²SCAN", "program": "dft", "energy_above_hull_meV_per_atom": 0, "magnetic_order": "none"}, "notes_on_the_results": {"notes": ["At Pb, C and S, a coarser mesh of k-points may change the gradient by up to a quarter, or by 0.04 × 10²¹ V/m² where it is small."]}, "run_times": {"this_property": ["r²SCAN single point with electric field gradients (8 atoms, 3,456 k-points): 19 s on 16 vCPUs (Intel Xeon).", "r²SCAN single point with electric field gradients (8 atoms, 1,805 k-points): 40 s on 4 vCPUs (Intel Xeon).", "Together these used 7.7 vCPU-minutes."]}}